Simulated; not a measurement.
{"series": "ZrO2 with 4 Ga on cation sites and 2 anion vacancies, in a cell of 32 formula units, as a (111) film", "what_changes": "the strain", "about": "These values are gathered from the members' own records, and the series may have further members that aren't given here. A pair of members is compared in the methods that have both. The methods disagree on it if two put it in opposite orders, each by more than any stated margin, and it's otherwise too close to tell if one is within that margin. Signs are counted likewise. A percentage is null where the mean size is within the margin. Agreement between methods doesn't show that they're right.", "quantities": [{"quantity": "the monoclinic (P2₁/c) phase's energy over that of the polar phase in the film's named orientation, in meV per formula unit"}, {"quantity": "the tetragonal (P4₂/nmc) phase's energy over that of the polar phase in the film's named orientation, in meV per formula unit"}, {"quantity": "the best-oriented polar phase's energy over that of the polar phase in the film's named orientation, in meV per formula unit"}, {"quantity": "the polar phase's gap, in eV", "methods_and_checks": ["DFT, from structures that the learned potential PET-MAD proposed. Each semilocal functional has its own relaxations, and any other method is a single point on those of r²SCAN+rVV10. A film is a bulk cell, strained from its own composition's stress-free polar phase. The gap counts a defect's level. The nearest checks against measurements follow. The HSE06 gap, against a film of Hf0.5Zr0.5O2: 6% too high on 1 value (mark 10%). This met our marks."], "agreement": {"margin": 0.03, "all methods": {"on_each_pair's_order": {"agree": 1, "disagree": 0}}, "r²SCAN against r²SCAN+rVV10": {"on_each_pair's_order": {"agree": 1, "disagree": 0}, "mean_difference": 0.035, "mean_absolute_difference_as_percent_of_the_mean_size": 0.8}, "PBEsol against r²SCAN+rVV10": {"on_each_pair's_order": {"agree": 1, "disagree": 0}, "mean_difference": -0.49, "mean_absolute_difference_as_percent_of_the_mean_size": 11.8}, "HSE06 against r²SCAN+rVV10": {"on_each_pair's_order": {"agree": 1, "disagree": 0}, "mean_difference": 1.12, "mean_absolute_difference_as_percent_of_the_mean_size": 27.0}}}]}